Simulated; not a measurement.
{"formula": "Ag2PSe3", "space_group": "P2_12_12_1", "property": "point defect", "of": {"defect": "P vacancy", "site": ["P", "4a", 0.07, 0.0049, 0.4558]}, "method": {"name": "r²SCAN supercell at one k-point, searched from several starting structures in PBEsol, corrected for its size, and set against HSE06's band edges", "program": "VASP 6.6.1, with our DFT code for the band edges and the permittivity, and pydefect 0.10.1 for the correction", "known_error": "This sort of defect wasn't checked systematically, but donors' levels deeper than 0.1 eV were 0.4 eV from measured ones on average, and anion vacancies' 0.6 eV; formation energies were 0.5 eV off for Schottky and Frenkel pairs, nearly all in halides, and a like calculation of neutral oxygen vacancies was 0.8 eV off."}, "notes": ["The remaining notes are on the crystal's structure and ground state.", "r²SCAN puts Cu's and Ag's filled d levels too high, so such a compound's gap is typically 0.6 to 1.1 eV too narrow, and can close."], "caution": "Some of these results are doubtful; see the notes after them.", "values": {"stable_charges": null, "transition_levels": null, "formation_energy_with_fermi_level_at_valence_band_top_eV": null, "formation_energy_with_fermi_level_in_mid_gap_eV": null}, "structure": {"cell": {"a": 6.583, "b": 11.653, "c": 14.475}, "sites": [["Ag", "4a", 0.0325, 0.1966, 0.1094], ["Ag", "4a", 0.081, 0.3834, 0.6256], ["Ag", "4a", 0.0884, 0.6391, 0.6122], ["Ag", "4a", 0.2279, 0.2883, 0.3715], ["P", "4a", 0.07, 0.0049, 0.4558], ["P", "4a", 0.1112, 0.9707, 0.2991], ["Se", "4a", 0.0831, 0.6753, 0.0367], ["Se", "4a", 0.1103, 0.363, 0.9859], ["Se", "4a", 0.1288, 0.9868, 0.0187], ["Se", "4a", 0.1937, 0.4725, 0.2616], ["Se", "4a", 0.2051, 0.8831, 0.745], ["Se", "4a", 0.2364, 0.1962, 0.7867]], "relaxed_in": "r²SCAN", "starting_structure": "a measured one from the Crystallography Open Database"}, "ground_state": {"method": "r²SCAN", "program": "our DFT code", "energy_above_hull_meV_per_atom": 0, "magnetic_order": "none"}, "notes_on_the_results": {"notes": ["Charges from +3 to −3 were calculated, in a supercell of 96 atoms whose images lie 13.2 Å apart. There, at one mean-value k-point, away from Γ, VASP relaxed 22 defect structures with PBEsol, and then, with r²SCAN, the best at each charge that the defect held. A relaxation stops, often at its first step in the second functional, once it is predicted to gain under 4 meV more in the first or 8 meV in the second, and that gain is counted. One that runs out of steps may have up to 50 meV left. The size correction (after Kumagai and Oba) uses a static permittivity taken as 11.4 to 14.2 by axis. In our DFT code's perturbation theory with r²SCAN a polar vibration is too near zero in frequency to fix the permittivity, and that vibration is taken as real and very soft. Of two sites it is on the one that is lowest at a charge of +1, by 0.22 eV in PBEsol. Its other charges were started only there, and on another site its levels may differ.", "The band edges are HSE06's, by our DFT code, 1.9 eV apart. Aligned by the mean electrostatic potential, HSE06's valence-band top lies 0.37 eV below r²SCAN's, and its conduction-band bottom 0.18 eV above r²SCAN's, whose gap is 1.32 eV with the supercell's settings. Unless it is said below, a deep level stays put while those edges move, so its depth changes by that edge's shift.", "The defect's levels aren't settled, since at a charge of −3 the whole cell rearranged. Started from the same rearrangement, the perfect supercell gains nothing that matters in PBEsol, so the rearrangement is the defect's own, and reaches too far for this cell.", "The study goes on without counting those runs of the defect, so none of the numbers below is settled. That leaves no calculated state at a charge of −3, though one there may be stable. It may lie far lower, so any formation energy below may be far too high, and any charge beyond those that were calculated is a guess. As the Fermi level rises through the gap, the defect's charge goes from +1 to 0, then −1, then −2. (+1/0) lies 0.98 eV above the valence-band top and 0.89 eV below the conduction-band bottom. (0/−1) lies 1.11 eV above the valence-band top and 0.76 eV below the conduction-band bottom. (−1/−2) lies 1.87 eV above the valence-band top and 0.00 eV below the conduction-band bottom. A missing state could only deepen the donor level.", "At a charge of +1, one Se atom nearby moves 2.0 Å, into the empty site, and then has 2 Se at 2.35 Å and 1 P at 2.49 Å. At a charge of 0, with one unpaired electron and 65% of the atoms' spin on two Se, one Se atom nearby moves 1.9 Å, into the empty site, and then has 1 P at 2.32 Å and 1 Se at 2.35 Å. At a charge of −1, one Se atom nearby moves 1.7 Å, into the empty site, and then has 1 P at 2.28 Å and 1 Se at 2.37 Å. At a charge of −2, with one unpaired electron and 53% of the atoms' spin on one Se and one P, one Se atom nearby moves 1.7 Å, into the empty site, and then has 1 P at 2.28 Å and 1 Se at 2.37 Å.", "Formation energy, not settled: 1.25 eV with the Fermi level in mid-gap (0.31 eV at the valence-band top and 0.53 eV at the conduction-band bottom), under the conditions of growth that favour the defect most, with a chemical potential, counted from the element at 0 K, of −0.52 eV for P, in equilibrium with solid AgSe₂ (structure by analogy) and solid Ag₇PSe₆ from the Materials Project. Under the conditions that favour it least, it costs 0.50 eV more.", "At a charge of 0 the defect can capture a hole from the valence-band top, which frees 0.98 eV. Its luminescence isn't settled, since its levels aren't, so these numbers are only for information. The atoms then move, by 11.9 amu^½ Å in mass-weighted distance, and give 0.56 eV to phonons, so the emission peaks at 0.42 eV. Of that relaxation, 0.04 eV is the correction for the cell's size, mostly for the ions' polarisation beyond it. The motion and its forces are only those within the cell. By the forces that set off that motion, the phonons' mean energy is 11 meV, and so the Huang–Rhys factor is 51. That makes the band 0.18 eV wide at half its height in the cold, and 0.40 eV at 300 K. The two states' parabolas cross 0.08 eV up, which is the classical barrier to capture without light. Any error in HSE06's gap passes into these energies.", "At a charge of −1 and −3 at least one starting structure didn't settle, or rearranged the whole cell, and is left out. That near the conduction-band bottom, and at so high a charge, (−1/−2) may not lie in the gap at all, given the error of the correction for the cell's size.", "These further numbers aren't settled. A state at a charge of −3 isn't counted, since the whole cell rearranged. If it is counted, then by r²SCAN's own states, at +1, 0, −1, −2 and −3, (−1/−3) lies 0.61 eV below the conduction-band bottom.", "At a charge of +1 it has in effect become Se on P's site beside a vacancy of Se. No barrier to that change was calculated, so a plain vacancy may persist, with other levels. Only the nearest neighbours are listed, so longer bonds may be left out."]}, "run_times": {"this_property": ["Our DFT code, r²SCAN single point (48 atoms, 8 k-points): 75 s on 4 vCPUs (AMD EPYC).", "Our DFT code, HSE06 single point with band energies (48 atoms, 4 k-points, bands at 3 k-points): 8.9 min on 32 vCPUs (Intel Xeon).", "Our DFT code, r²SCAN single point with band energies (48 atoms, 30 k-points, bands at 4 k-points): 68 s on 16 vCPUs (AMD EPYC).", "Our DFT code, r²SCAN DFPT Γ-point phonons, permittivity and Born charges with their ground state (48 atoms, 24 k-points, further k-points of its own for the field's response): 25 min on 16 vCPUs (AMD EPYC).", "pydefect, finite-size charge corrections, 26 runs: 2 to 3 s each on 4 vCPUs, summing to 56 s.", "Its runs, timed or not, include those on the perfect crystal, and any on an element, but not those behind its hull of competing phases."]}}